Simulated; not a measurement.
{"formula": "Ag3TaS4", "space_group": "P-43m", "property": "point defect", "of": {"defect": "Ta vacancy"}, "method": {"name": "r²SCAN+rVV10 supercell at one k-point, searched from several starting structures in PBEsol, corrected for its size, and set against HSE06's band edges", "program": "VASP 6.6.1, with our DFT code for the band edges and the permittivity, and pydefect 0.10.1 for the correction"}, "notes": ["Charges from +3 to −5 were calculated, in a supercell of 48 atoms whose images lie 10.4 Å apart. There, at one mean-value k-point, away from Γ, VASP relaxed 56 defect structures with PBEsol, and then, with r²SCAN+rVV10, the best at each charge that the defect held. A relaxation stops, often at its first step in the second functional, once it is predicted to gain under 4 meV more in the first or 8 meV in the second, and that gain is counted. One that runs out of steps may have up to 50 meV left. The size correction (after Kumagai and Oba) uses a static permittivity of 4.9.", "Each charge's spin was chosen at a k-point that splits degenerate levels, and in PBEsol unless another came close there, so a higher one may be the true one. Only the nearest neighbours are listed, so longer bonds may be left out.", "The remaining notes are on the crystal's structure and ground state.", "r²SCAN+rVV10 puts Cu's and Ag's filled d levels too high, so such a compound's gap is typically 0.6 to 1.1 eV too narrow, and can close."], "caution": "Some of these results are doubtful; see the notes after them.", "structure": {"cell": {"a": 6.015}, "sites": [["Ag", "3c", 0, 0.5, 0.5], ["Ta", "1b", 0.5, 0.5, 0.5], ["S", "4e", 0.2762, 0.2762, 0.2762]], "relaxed_in": "r²SCAN+rVV10", "starting_structure": "a calculated one, made by putting other elements into a structure from the Materials Project or the Crystallography Open Database and relaxing it with the learned potential PET-OMat"}, "values": {"stable_charges": null, "transition_levels": null, "formation_energy_with_fermi_level_at_valence_band_top_eV": null, "formation_energy_with_fermi_level_in_mid_gap_eV": null}, "ground_state": {"method": "r²SCAN+rVV10", "program": "our DFT code", "energy_above_hull_meV_per_atom": 34, "magnetic_order": "none"}, "notes_on_the_results": {"notes": ["The band edges are HSE06's, by our DFT code, 2.8 eV apart. Aligned by the mean electrostatic potential, HSE06's valence-band top lies 0.41 eV below r²SCAN+rVV10's, and its conduction-band bottom 0.36 eV above r²SCAN+rVV10's, whose gap is 2.01 eV with the supercell's settings. These values leave out spin–orbit coupling, which narrows the ground state's gap by 0.05 eV. Unless it is said below, a deep level stays put while those edges move, so its depth changes by that edge's shift.", "The defect's levels aren't settled, since at a charge of +2 and +1 the whole cell rearranged. Started from the same rearrangement, the perfect supercell gains nothing that matters in PBEsol, so the rearrangement is the defect's own, and reaches too far for this cell.", "The study goes on without counting those runs of the defect, so none of the numbers below is settled. That leaves no calculated state at a charge of +2 and +1, though one there may be stable. It may lie far lower, so any formation energy below may be far too high, and any charge beyond those that were calculated is a guess. As the Fermi level rises through the gap, the defect's charge goes from 0 to −1, then −3, then −4. (0/−1) lies 1.13 eV above the valence-band top and 1.65 eV below the conduction-band bottom. (−1/−3) lies 2.22 eV above the valence-band top and 0.56 eV below the conduction-band bottom. It takes more than one electron at once (negative U), and there the charge −2 lies 0.24 eV higher. (−3/−4) lies 2.67 eV above the valence-band top and 0.11 eV below the conduction-band bottom.", "At a charge of −4, with one unpaired electron and 80% of the atoms' spin on four Ag and four S, its 4 nearest S (at first 2.33 Å away) move about 0.6 Å outwards. At a charge of −3, with two unpaired electrons, one Ag atom nearby moves 1.1 Å towards the site, and then has 2 S at 2.39 to 2.41 Å and 1 Ag at 2.83 Å, while 4 other Ag atoms move 0.6 to 1.1 Å towards the site. At a charge of −1, one S atom nearby moves 1.7 Å towards the site, and then has 2 S at 2.08 Å, while one other S atom moves 1.5 Å away from the site. At a charge of 0, with one unpaired electron and 39% of the atoms' spin on one S and one Ag, one S atom nearby moves 1.7 Å towards the site, and then has 2 S at 2.05 Å, while one other S atom moves 1.1 Å away from the site.", "Formation energy, not settled: 2.24 eV with the Fermi level in mid-gap (2.50 eV at the valence-band top and −0.39 eV at the conduction-band bottom), under the conditions of growth that favour the defect most, with a chemical potential, counted from the element at 0 K, of −3.72 eV for Ta, in equilibrium with solid Ag₂S from the Materials Project, solid AgTaS₃ from the Materials Project and solid AgS₂ (structure by analogy). Under the conditions that favour it least, it costs 0.61 eV more. Where the energy is below zero, the defect would form until it had moved the Fermi level. These energies put the crystal 34 meV per atom above its competing phases of other formulas, so it is taken as level with them, which narrows the chemical potentials' range or fixes them.", "At a charge of 0 the defect can capture an electron from the conduction-band bottom, which frees 1.65 eV. Its luminescence isn't settled, since its levels aren't, so these numbers are only for information. The atoms then move, by 6.1 amu^½ Å in mass-weighted distance, and give 0.24 eV to phonons, so the emission peaks at 1.41 eV. Of that relaxation, 0.06 eV is the correction for the cell's size, mostly for the ions' polarisation beyond it. The motion and its forces are only those within the cell. By the forces that set off that motion, the phonons' mean energy is 24 meV, and so the Huang–Rhys factor is 9.8. That makes the band 0.18 eV wide at half its height in the cold, and 0.27 eV at 300 K. The two states' parabolas cross 2.1 eV up, which is the classical barrier to capture without light. Any error in HSE06's gap passes into these energies.", "At a charge of −3 or above, the vacancy's holes can bond the anions around it in many ways. So further starting structures brought those anions together, or moved one towards the empty site. The most promising new structures, if any, were also relaxed in r²SCAN+rVV10, and count where it finds them clearly lower. A still lower one isn't ruled out. That near the conduction-band bottom, and at so high a charge, (−3/−4) may not lie in the gap at all, given the error of the correction for the cell's size.", "These further numbers aren't settled. States at a charge of +2 and +1 aren't counted, since the whole cell rearranged. If they are counted, then by r²SCAN+rVV10's own states, at +3, +2, +1, 0, −1, −2, −3, −4 and −5, the uncounted state at a charge of +2 misses being stable by 0.39 eV, and the uncounted state at a charge of +1 misses being stable by 0.13 eV. At a charge of 0 the search for a trapped hole found one that is bound by 1.25 eV, but only 23% of it lies on its leading atom. The distortion that traps the hole costs 0.28 eV, so that its light would peak at 1.25 eV."], "on_the_method": {"known_error": "This sort of defect wasn't checked systematically, but donors' levels deeper than 0.1 eV were 0.4 eV from measured ones on average, and anion vacancies' 0.6 eV; formation energies were 0.5 eV off for Schottky and Frenkel pairs, nearly all in halides, and a like calculation of neutral oxygen vacancies was 0.8 eV off."}}, "run_times": {"this_property": ["Our DFT code, r²SCAN single point, 2 runs (8 atoms): 7 s (54 k-points) and 8 s (256 k-points) on 4 vCPUs (AMD EPYC).", "Our DFT code, r²SCAN single point with band energies, 3 runs (8 atoms, 54 k-points): from 7 s (bands at 6 k-points) to 11 s (bands at 4 k-points) on 4 vCPUs, summing to 26 s.", "Our DFT code, HSE06 single point with band energies (8 atoms, 54 k-points, bands at 2 k-points): 42 s on 16 vCPUs (AMD EPYC).", "Our DFT code, r²SCAN single point with band energies (8 atoms, 5×5×5 k-mesh, bands at 4 k-points): 6 s on 4 vCPUs (AMD EPYC).", "Our DFT code, r²SCAN DFPT Γ-point phonons, permittivity and Born charges with their ground state (8 atoms, 5×5×5 k-mesh, further k-points of its own for the field's response): 24 s on 16 vCPUs (AMD EPYC).", "pydefect, finite-size charge corrections, 74 runs: 2 to 4 s each on 4 vCPUs, summing to 2.7 min.", "Its runs, timed or not, include those on the perfect crystal, and any on an element, but not those behind its hull of competing phases."]}}